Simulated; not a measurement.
{"formula": "SrGa2Te4", "space_group": "Cccm", "property": "lattice thermal conductivity", "of": {"temperature_K": 600}, "method": {"name": "the phonons' Boltzmann equation with three-phonon, four-phonon and isotope scattering, and wave-like tunnelling between branches, on forces from r²SCAN+rVV10", "program": "The DFT code, phono3py 4.13 and FourPhonon 1.3, with our own scripts for the force constants", "known_error": "In our test of r²SCAN near 300 K on 44 crystals that are bonded in three dimensions, it lay typically 13% above single crystals' measured values and 50% above polycrystals', and one in ten was off by a factor of 2."}, "notes": ["The conductivity is a mean over directions, for the perfect lattice as it is at 0 K, whether or not that survives to this temperature.", "The force constants were fitted to the forces in 100 randomly displaced supercells, with Born charges found by perturbation theory with r²SCAN.", "The strongest bonds set the cubic forces' share, which says little of a loosely held atom.", "The carriers' medians are weighted by the heat that each mode carries, and that of the free path needn't be the product of the other two. These medians follow whichever modes still carry the heat, so more scattering can raise them.", "Branches are counted from the lowest at each wavevector.", "The phonons' mesh has 550 wavevectors, and a listed mode's share of the heat is that of all its equivalent wavevectors together. The modes nearest Γ also stand for the longer waves that the mesh misses, so their shares, and those of the lowest frequencies, depend on the mesh.", "Tunnelling between branches is in the conductivity, and is left out of the shares of the heat and of the medians.", "The grains' walls are taken to scatter every phonon. The values by axis within one grain have the bulk crystal's tunnelling.", "An element's sites are numbered in the order in which the structure lists them.", "Wavevectors q are in the reciprocal axes of the conventional cell.", "The values leave out spin–orbit coupling.", "The remaining notes are on the crystal's structure and ground state.", "Without spin–orbit coupling, a narrow gap in r²SCAN+rVV10 of a compound of Sb, Te, Hg or Tl can be too wide as well as too narrow.", "With spin–orbit coupling a gap in r²SCAN+rVV10 is usually too narrow, so it needn't be nearer the real one than the gap without."], "caution": "The crystal's structure or ground state is in some doubt; see the notes after the results.", "values": {"conductivity_W_per_m_K": 0.94, "conductivity_by_axis_W_per_m_K": {"a": 1.4, "b": 0.73, "c": 0.74}, "isotopically_pure_conductivity_W_per_m_K": 0.95, "conductivity_in_100_nm_grains_W_per_m_K": 0.76, "conductivity_by_axis_within_one_100_nm_grain_W_per_m_K": {"a": 1.1, "b": 0.62, "c": 0.6}, "frequency_below_which_heat_is_carried_in_100_nm_grains_cm-1": {"50%": 36, "90%": 97}, "percent_of_heat_by_the_lowest_three_branches_in_100_nm_grains": 56, "lattice_thermal_diffusivity_mm2_per_s": 0.75, "isochoric_heat_capacity_MJ_per_m3_K": 1.25, "heat_carriers": {"median_free_path_nm": 13, "median_speed_km_per_s": 1.6, "median_lifetime_ps": 7.4, "percent_of_heat_capacity_that_carries_half_the_heat": 1.4}, "frequency_below_which_heat_is_carried_cm-1": {"50%": 32, "90%": 87}, "percent_of_heat_by_frequency_cm-1": {"0 to 20": 27, "20 to 40": 38, "40 to 60": 15, "60 to 80": 8, "80 to 100": 5, "100 to 120": 1, "120 to 140": 1, "over 140": 5}, "percent_of_heat_by_branch": {"1": 19, "2": 23, "3": 22, "4": 5, "5": 6, "6": 2, "7 to 42": 24}, "modes_that_carry_the_most_heat": [{"branch": 3, "at": "q = (1/11, 0, 0)", "equivalent_wavevectors": 2, "frequency_cm-1": 16, "speed_km_per_s": 3.5, "lifetime_ps": 72, "percent_of_heat": 5.2}, {"branch": 2, "at": "q = (1/11, 0, 1/5)", "equivalent_wavevectors": 4, "frequency_cm-1": 15, "speed_km_per_s": 2.0, "lifetime_ps": 42, "percent_of_heat": 2.0}, {"branch": 3, "at": "q = (1/11, 0, 1/5)", "equivalent_wavevectors": 4, "frequency_cm-1": 22, "speed_km_per_s": 3.0, "lifetime_ps": 18, "percent_of_heat": 2.0}, {"branch": 3, "at": "q = (1/11, 1/5, 1/5)", "equivalent_wavevectors": 8, "frequency_cm-1": 27, "speed_km_per_s": 2.9, "lifetime_ps": 9.7, "percent_of_heat": 1.8}, {"branch": 2, "at": "q = (0, 0, 1/5)", "equivalent_wavevectors": 2, "frequency_cm-1": 10, "speed_km_per_s": 1.8, "lifetime_ps": 71, "percent_of_heat": 1.8}, {"branch": 2, "at": "q = (1/11, 1/5, 0)", "equivalent_wavevectors": 4, "frequency_cm-1": 14, "speed_km_per_s": 1.9, "lifetime_ps": 39, "percent_of_heat": 1.8}, {"branch": 1, "at": "q = (1/11, 0, 0)", "equivalent_wavevectors": 2, "frequency_cm-1": 8, "speed_km_per_s": 1.7, "lifetime_ps": 97, "percent_of_heat": 1.7}, {"branch": 3, "at": "q = (0, 0, 1/5)", "equivalent_wavevectors": 2, "frequency_cm-1": 17, "speed_km_per_s": 3.0, "lifetime_ps": 22, "percent_of_heat": 1.5}], "heat_capacity_weighted_anharmonic_linewidth_percent_of_frequency": 3.3, "cubic_forces_at_classical_thermal_displacements_percent_of_harmonic": 27, "four_phonon_percent_of_heat_carrying_phonons_scattering": 13, "tunnelling_percent_of_conductivity": 12}, "structure": {"cell": {"a": 6.727, "b": 11.659, "c": 11.711}, "sites": [["Sr", "4a", 0, 0, 0.25], ["Ga", "8l", 0.0012, 0.2582, 0], ["Te", "8k", 0.25, 0.25, 0.1739], ["Te", "8l", 0.2377, 0.9236, 0]], "relaxed_in": "r²SCAN+rVV10", "starting_structure": "a measured one from the Crystallography Open Database"}, "ground_state": {"method": "r²SCAN+rVV10", "program": "dft", "energy_above_hull_meV_per_atom": 0, "magnetic_order": "none"}, "notes_on_the_results": {"notes": ["The conductivity would be 16% higher without four-phonon scattering, and 1% lower in the relaxation-time approximation.", "Our own correction for the longest sound waves, which phono3py's mesh samples poorly, gives 10% of the conductivity.", "Tunnelling isn't calculated again for the mean values without four-phonon scattering, with one isotope of each element and in grains, but is held at 0.11 W/(m K).", "By the fitted force constants, the lowest optical mode at Γ is 36 cm⁻¹, moving the atoms mostly along b, with 77% of its kinetic energy on Te (48% on Te2 and 29% on Te1) and 23% on Ga; and the lowest mode of the waves that double the cell, at q = (0, 0, 1/2), is 21 cm⁻¹, moving the atoms mostly along b, with 71% of its kinetic energy on Te (36% on Te2 and 35% on Te1), 19% on Ga and 10% on Sr. Under 40 cm⁻¹ the fit can be off by tens of cm⁻¹, and can hide a weak instability.", "A separate calculation of its harmonic spectrum, by frozen waves, found no imaginary mode at its own wavevectors.", "The remaining notes are on the crystal's structure and ground state.", "Learned potentials relaxed some other structures of this formula and put them higher, and DFT didn't calculate them, so one may still be lower."]}, "run_times": {"this_property": ["Drawing of randomly displaced supercells: 1 s on 4 vCPUs (Intel Xeon).", "r²SCAN+rVV10 single point, 104 runs: from 11 s (42 atoms, 6 k-points) to 46 s (70 atoms, 2×2×2 k-mesh) on 16 vCPUs (AMD EPYC), summing to 41 min.", "r²SCAN DFPT permittivity and Born charges with their ground state (14 atoms, 108 k-points, 256-point k-mesh for the density and further k-points of its own for the field's response): 4.3 min on 16 vCPUs (AMD EPYC).", "phono3py and FourPhonon, phonon Boltzmann transport with three-phonon scattering and randomly sampled four-phonon processes, after a fit of force constants to given forces (14 atoms, 550 three-phonon q-points): 5.2 min on 16 vCPUs (AMD EPYC).", "Together these used 13 vCPU-hours."]}}